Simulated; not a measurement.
{"formula": "LaCu4Zn8", "space_group": "I4/mmm", "property": "plasma frequency and Fermi velocity", "method": {"name": "r²SCAN", "program": "The DFT code and BoltzTraP2 26.3.1", "known_error": "In our tests on 28 metals, its plasma frequencies missed the measured ones by 13% in the median and were mostly too high, most of all in the magnets Fe and FeSn, at 1.7 and 2.6 times the measured."}, "notes": ["BoltzTraP2 interpolated the bands from 707 irreducible k-points. The sums over the Fermi surface are at 300 K, without spin–orbit coupling. The plasma frequency is Drude's, unscreened. All electrons are taken to have one mean free path λ, which isn't calculated. Correlations that make electrons heavier are left out."], "structure": {"cell": {"a": 8.899, "c": 4.86}, "sites": [["La", "2a", 0, 0, 0], ["Cu", "8f", 0.25, 0.25, 0.25], ["Zn", "8i", 0.353, 0, 0], ["Zn", "8j", 0.2711, 0.5, 0]], "relaxed_in": "r²SCAN", "starting_structure": "a calculated one from the Alexandria database"}, "values": {"plasma_frequency_eV": 4.66, "rms_fermi_velocity_1e5_m_per_s": 5.2, "resistivity_times_mean_free_path_1e-16_ohm_m2": 13.0, "lowest_plasma_frequency_eV": 4.48, "highest_plasma_frequency_eV": 4.74, "resistivity_times_mean_free_path_along_best_axis_1e-16_ohm_m2": 12.4, "resistivity_times_mean_free_path_along_worst_axis_1e-16_ohm_m2": 14.2}, "ground_state": {"method": "r²SCAN", "program": "dft", "energy_above_hull_meV_per_atom": 47, "magnetic_order": "none"}, "notes_on_the_results": {"notes": ["The plasma frequency is 4.74 eV in the ab plane and 4.48 along c, with a root mean square of 4.66. On their own k-mesh, these sums have 0.45 states per eV and atom at the Fermi level.", "The resistivity times λ is 12.4 × 10⁻¹⁶ Ω m² in the ab plane and 14.2 along c, with a harmonic mean of 13.0."]}, "run_times": {"this_property": ["r²SCAN single point with band energies (13 atoms, 256 k-points, bands at 51 k-points): 19 s on 4 vCPUs (AMD EPYC).", "r²SCAN single point with band energies, 6 runs (13 atoms, 256 k-points): from 12 s (bands at 120 k-points) to 27 s (bands at 707 k-points) on 16 vCPUs (AMD EPYC), summing to 2.1 min.", "BoltzTraP2, band interpolation and Boltzmann transport, 4 runs (13 atoms, 6 bands): from 6 s (51 irreducible k-points) to 9 s (707 irreducible k-points) on 4 vCPUs (AMD EPYC), summing to 31 s.", "Together these used 36 vCPU-minutes."]}}